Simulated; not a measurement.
{"formula": "Nd2Fe12P7", "space_group": "P-6", "property": "optical response and colour of a metal", "method": {"name": "r²SCAN", "program": "our DFT code", "known_error": "In our tests on 21 metals, its reflectance near 633 nm missed the measured one by 4 percentage points in the median, but by 19 to 28 in copper, TiN and AuAl₂, and in an earlier test by 38 in VN."}, "notes": ["The spectrum is that of independent particles, without local fields or spin–orbit coupling. The free electrons' damping isn't calculated, but taken as 0.1 eV. The transitions between bands are smeared by 0.1 eV, and their lifetimes, which would smooth peaks and dips, are left out.", "A reflectance is a flat surface's at normal incidence, and the colour is that of its mirror reflection in daylight. They and ε are means over polarisations. The film is free-standing and has that mean ε, and the sunlight is AM1.5G. The sphere is far smaller than the wavelength, and a value for a range is a mean over photon energy.", "These are the figures of the magnetic order that is given, and can change much with that order. The plasma energy and colour can be far off if the moments are false. Its magnetic order, with its orbitals, has less symmetry than the structure, and so adds to any difference between polarisations. Domains, or warmth, would average that part out. The 4f electrons of Nd are held in the core, so every transition from or to them is missing.", "The lowest plasmon is taken as the first energy at which ε₁ rises through zero with an ε₂ under 2, or under 5 if that zero is sharp. The strongest peak of energy loss can lie far higher. Over 8 eV ε₁ often grazes zero, so the plasmon can be many eV wide, and another zero could have counted. Its energy hasn't been tested against measurement.", "The remaining notes are on the crystal's structure and ground state.", "Nd is calculated as trivalent, with its 4f electrons held in the core, so their moment and levels are left out. Its PAW file is pslibrary's, regenerated with an added f projector that was set by agreement with VASP.", "r²SCAN puts the magnetic metals Cr, Fe and Co too low in energy beside many of their compounds, so one that has been made can seem unstable, most of all where that element is among its competing phases.", "r²SCAN can give a metal moments that are too large, or that the real one lacks, and can choose the wrong order."], "caution": "The crystal's structure or ground state is in some doubt; see the notes after the results.", "values": {"unscreened_plasma_energy_of_free_electrons_eV": 0.94, "polarisation_of_plasmon_and_onset": "along c", "lowest_plasmon_eV": 19.16, "interband_onset_eV": null, "reflectance_percent": {"450 nm": 46, "550 nm": 50, "633 nm": 52, "650 nm": 53}, "permittivity_at_633_nm": {"ε1": 1.5, "ε2": 20}, "interband_ε2": {"0.5 eV": 62, "0.75 eV": 47, "1 eV": 37, "1.25 eV": 31, "1.5 eV": 25, "2 eV": 19, "3 eV": 12, "5 eV": 8.4}, "colour_CIELAB": {"L*": 76, "a*": 0, "b*": 4, "C*": 4}, "sunlight_absorbed_by_an_opaque_piece_percent": 46, "daylight_through_a_10_nm_film_percent": 25, "width_of_hyperbolic_range_eV": null, "absorption_of_a_small_sphere_in_water_um2_per_um3": {"400 to 700 nm": 16, "700 to 1350 nm": 4.9}, "mean_interband_ε2_from_800_to_2500_nm": 39}, "structure": {"cell": {"a": 9.393, "c": 3.624}, "sites": [["Nd", "1a", 0, 0, 0], ["Nd", "1d", "1/3", "2/3", 0.5], ["Fe", "3j", 0.0919, 0.3791, 0], ["Fe", "3j", 0.3982, 0.2207, 0], ["Fe", "3k", 0.0618, 0.7703, 0.5], ["Fe", "3k", 0.548, 0.1163, 0.5], ["P", "1e", "2/3", "1/3", 0], ["P", "3j", 0.071, 0.621, 0], ["P", "3k", 0.2671, 0.059, 0.5]], "relaxed_in": "r²SCAN", "starting_structure": "a measured one from the Crystallography Open Database"}, "ground_state": {"method": "r²SCAN", "program": "our DFT code", "energy_above_hull_meV_per_atom": 69, "magnetic_order_without_4f_moments": "antiferromagnetic", "kind_of_order_is_decided_in_this_method": false}, "notes_on_the_results": {"notes": ["The free electrons' plasma energy is 0.94 eV (0.8 across c and 1.2 along c). The plasmon is given for light polarised along c, where the crystal conducts best. With the transitions between bands, the lowest plasmon lies at 19.16 eV, where that polarisation's ε₁ rises through zero and ε₂, with the free electrons' part, is 0.57.", "For light polarised along c, the ε₂ of the transitions between bands is already over 1 at 0.3 eV, the lowest energy that is looked at, so no onset is given. A clear window, in which it stays under 1 just above the plasmon, is looked for only where the plasmon lies under 5 eV.", "At 633 nm, depending on the polarisation, it reflects 53% across c and 51% along c, a contrast of 2 points.", "The absorption of a small sphere of it in water has no strong, clear peak between 0.5 and 5 eV, but rises to 42 μm² per μm³ by 5 eV. The sphere's plasmon needs ε₁ near −3.5 and a small ε₂.", "From 6.68 eV to 7.30 eV, ε₁ is negative for one polarisation and positive for another, and that is the widest of several such stretches. But to count as hyperbolic it has to be larger in size than ε₂ in both, and no such range is 0.05 eV wide. Within that stretch it comes nearest at 7.06 eV, where ε is −0.24 + 7.6i across c and 0.33 + 7.6i along c.", "The order of its spins splits polarisations that the structure makes alike, so its contrast between polarisations and any hyperbolic range may owe something to that order, and aren't given as values.", "The remaining notes are on the crystal's structure and ground state.", "An atom of Fe has a shortest bond of 2.46 Å, against 2.31 in the starting structure. So it may have ended in a higher spin state than the real crystal's, and then the structure, moments and gap aren't the real one's.", "The magnetic order is undecided, since the lowest states are too close to rank with confidence.", "A non-collinear magnetic order, of which none was calculated, is likely to be lower.", "In its magnetic order, a distortion strains the crystal by up to 0.4% and shifts atoms by up to 0.09 Å, which is averaged out in the structure that is given."]}, "run_times": {"this_property": ["Our DFT code, r²SCAN single point with independent-particle optics (42 atoms, 252 k-points, 313 empty bands, k·p interpolation between the k-points, spin-polarised): 8.8 h on 32 vCPUs (AMD EPYC)."]}}